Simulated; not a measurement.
{"title": "Electromigration barriers: the La vacancy on Al2La(331)", "crystal": {"formula": "Al2La", "structure": "C15", "space group": "Fd-3m (227)", "r²SCAN conventional cell's edges in Å, and its angles": [8.134, 8.134, 8.134, 90.0, 90.0, 90.0]}, "face": "An ideal cut, bare and relaxed, with no search for a reconstruction or segregation. It has La outermost. Of this plane's 4 ideal cuts it's the lowest in r²SCAN, at the exact composition. Of the 5 densest lattice planes that were compared, this has the lowest r²SCAN surface energy, as the mean of a cut's two sides. Those cuts are all between whole layers. A face with only part of its top layer wasn't among them, and can be lower.", "method": "Plane-wave PAW DFT, in a periodic slab of 102 atoms, 9.9 Å thick, with its lowest layers held, about 15 Å of vacuum and a dipole correction, at the perfect crystal's lattice at 0 K, with no spin–orbit coupling or zero-point energy. The learned potential PET-MAD proposed the starting structures, and gives none of the values. Structures and vibrations are r²SCAN's, without spin, with 0.25 eV of Gaussian smearing and k-points about 0.21 Å⁻¹ apart. Energies are single points on an interpolated mesh that is twice as fine, extrapolated from 0.15 eV of smearing to none, each with a search for lower electronic and magnetic states at 0.36 Å⁻¹. PBEsol and RPBE take those structures, scaled to their own volumes of the crystal. The smooth cutoff's middle is 360 eV in r²SCAN and 360 eV in the others. The vibrations of form 2 and the saddle of hop 1 were run separately, in 9 minutes on an H100, and aren't among its listed runs.", "lab_check": "This method missed its lab check. The main method differed from 11 measured barriers of a metal's own adatom, on faces of Al, Cu, Ir, Rh and W, by 22% on average (9 too high), and gave no value for 1 more. Our limit for passing is 20%. Vacancies, formation energies and compounds' faces are unchecked.", "our_tests": "In r²SCAN, on pure metals, larger slabs moved 47 defects' easiest barriers on average by 5% of their mean size (0.29 eV at most, and 8 by over 10%), their formation energies by 10% (0.22 eV, and 22), and 39 activation energies by 4% (0.28 eV, and 7). Denser k-points moved barriers and activation energies by under 1% on average, and δD's prefactor by up to twofold. Compounds' faces weren't tested so. A search can miss a lower form or route. ", "about": "As this defect travels it carries 1 La atom the other way. A migration barrier is the highest saddle of the lowest route found on which the defect advances without end, over the lowest form that has the same atoms, which needn't lie on that route. How much it carries depends on its number too, so the activation energy adds its formation energy, with atoms taken from or given to the bulk. That is an effective energy at 300 °C, with the chemical potentials that the bulk's single defects set at the exact composition. δD is its number per area in equilibrium, with its vibrations' entropy, times its diffusion coefficient and an atom's volume, on a terrace with no steps or thermal expansion. Neither δD nor the activation energy is given where it forms for under 0.15 eV in this slab, since a face with so cheap a defect wouldn't stay as it was cut. Rates are from classical harmonic transition-state theory, with the forms in equilibrium with each other, and are poor for barriers under about 0.15 eV. All methods use r²SCAN's vibrations of all the free atoms, in which any mode under 0.6 THz counts as that, but for a saddle's unstable one. Diffusion is that of a walk on the listed hops. A hop with no prefactor of its own takes that of r²SCAN's limiting one, and a form with no vibrations of its own takes the entropy of r²SCAN's lowest. The walk's count of parallel paths can be threefold off. The temperatures stand for a working chip, an accelerated test and the hottest step in making its wiring, at zero pressure. The current's force isn't calculated here. Lengths are in Å, volumes in Å³, charges in e and moments in μB. Bader charges are rough, and are left out where the program found their basins unstable.", "search": {"about": "The potential tried hops of near atoms of either element into an empty site, and of two in a chain where one alone fell back. The defect had to stay within about 5 Å across, with at most three further misplaced atoms or empty sites, and no deeper than 1.6 Å. That width left out its displaced neighbours. It sought no saddle over 7 eV. r²SCAN screened the likely hops by single points, and refined the lowest routes by climbing-image elastic bands.", "on the potential": {"forms": 17, "elastic bands": 77}, "in r²SCAN": {"single points": 13, "relaxations": 6, "elastic bands": 6}}, "supercell": [[8.6276, 12.5356, 0.0], [-8.6276, 12.5356, 0.0], [0.0, 0.0, 25.0]], "top layers of the clean face, in r²SCAN": {"Al": {"mean Bader charge": -0.64}, "La": {"mean Bader charge": 1.17}}, "forms, with energies over each method's lowest": [{"form": 1, "energy, eV": {"r²SCAN": 0.0, "PBEsol": 0.0, "RPBE": 0.0}, "in r²SCAN": {"parts": [{"part": "La vacancy", "site's depth under the top": 0.0, "neighbours": {"Al": "2 at 3.28, 1 at 3.33, 2 at 3.45, 2 at 3.47", "La": "1 at 3.36"}, "neighbours in the perfect cell": {"Al": "1 at 3.23, 2 at 3.26, 2 at 3.37, 2 at 3.39", "La": "1 at 3.53"}, "neighbours' mean Bader charges": {"Al": -0.47, "La": 1.15}}], "structure": {"elements, in order": "Al33La12Al36La20", "positions": [[1.438, 22.1022, 6.5], [-4.3138, 9.5666, 6.5], [2.8759, 15.8344, 6.5], [0.0, 19.793, 7.4331], [-1.4379, 17.4838, 8.3661], [1.438, 17.4838, 8.3661], [-5.7517, 11.216, 8.3661], [2.8759, 15.1747, 9.2992], [1.438, 12.8655, 10.2322], [-1.4379, 12.8655, 10.2322], [0.0, 19.1333, 10.2322], [4.3138, 9.5666, 6.5], [-1.438, 22.1022, 6.5], [-2.8759, 15.8344, 6.5], [2.8759, 7.2574, 7.4331], [1.4379, 4.9482, 8.3661], [-4.3138, 17.4838, 8.3661], [5.7517, 11.216, 8.3661], [-2.8759, 15.1747, 9.2992], [-4.3138, 12.8655, 10.2322], [-7.1897, 12.8655, 10.2322], [2.8759, 6.5977, 10.2322], [-1.4379, 9.5666, 6.5], [1.4379, 9.5666, 6.5], [0.0, 3.2988, 6.5], [-2.8759, 7.2574, 7.4331], [4.3138, 17.4838, 8.3661], [-1.4379, 4.9482, 8.3661], [0.0, 11.216, 8.3661], [0.0, 2.6391, 9.2992], [7.1897, 12.8655, 10.2322], [4.3138, 12.8655, 10.2322], [-2.8759, 6.5977, 10.2322], [-2.8759, 12.5356, 7.1998], [0.0, 14.5149, 7.6663], [2.8759, 20.4528, 9.0659], [0.0, 22.4321, 9.5324], [0.0, 0.0, 7.1998], [-5.7517, 14.5149, 7.6663], [-2.8759, 20.4528, 9.0659], [2.8759, 9.8965, 9.5324], [2.8759, 12.5356, 7.1998], [5.7517, 14.5149, 7.6663], [0.0, 7.9172, 9.0659], [-2.8759, 9.8965, 9.5324], [-5.755, 10.5563, 11.1744], [1.453, 20.8151, 12.1636], [-4.3217, 8.2619, 12.1708], [2.8669, 14.5487, 12.0729], [0.0, 18.5638, 12.98], [-1.4455, 16.2515, 13.9354], [1.4454, 16.2516, 13.9353], [-5.7513, 9.9768, 14.0329], [2.9222, 13.8752, 14.7814], [-4.3134, 11.723, 15.7303], [-7.1936, 11.7388, 15.7192], [0.0, 17.9178, 15.5738], [5.755, 10.5563, 11.1744], [4.3217, 8.2619, 12.1708], [-1.453, 20.8151, 12.1635], [-2.867, 14.5487, 12.0728], [2.8663, 5.9915, 13.044], [1.4401, 3.6846, 13.94], [-4.2987, 16.2171, 13.9521], [5.7512, 9.9771, 14.0329], [-2.9223, 13.8752, 14.7815], [7.1935, 11.7389, 15.7192], [4.3133, 11.7232, 15.7303], [2.8713, 5.2984, 15.6765], [0.0, 10.5753, 11.1934], [-1.423, 8.2581, 12.1758], [1.423, 8.2581, 12.1758], [0.0, 2.0228, 12.0609], [-2.8663, 5.9915, 13.044], [4.2987, 16.217, 13.9521], [-1.4401, 3.6846, 13.94], [0.0, 9.9419, 14.0604], [0.0, 1.3789, 14.8258], [1.4617, 11.6788, 15.6995], [-1.4618, 11.6788, 15.6996], [-2.8714, 5.2985, 15.6765], [0.0, 15.8092, 10.9299], [2.8868, 17.8892, 11.387], [0.0, 23.754, 12.7423], [-0.0001, 13.3461, 13.3755], [2.8926, 19.073, 14.7869], [-0.0002, 21.2496, 15.1505], [-5.743, 15.8188, 10.9042], [-2.8868, 17.8893, 11.3871], [2.8774, 11.2073, 12.7271], [-5.7681, 13.323, 13.1774], [-2.8926, 19.0729, 14.787], [2.8914, 8.697, 15.1403], [-5.7513, 14.6867, 16.4409], [5.743, 15.8188, 10.9042], [0.0, 5.3343, 11.4055], [-2.8775, 11.2071, 12.7272], [5.768, 13.323, 13.1775], [0.0, 6.5132, 14.8228], [-2.8914, 8.697, 15.1406], [5.7513, 14.6867, 16.4411]]}}}, {"form": 2, "energy, eV": {"r²SCAN": 0.02, "PBEsol": 0.21, "RPBE": 0.03}, "in r²SCAN": {"parts": [{"part": "La vacancy", "site's depth under the top": 1.3}], "its vibrations' entropy over form 1's, in k": 0.4, "its share of these defects at 300 °C": 0.5}}, {"form": 3, "energy, eV": {"r²SCAN": 1.18, "PBEsol": 1.31, "RPBE": 1.0}, "in r²SCAN": {"parts": [{"part": "La vacancy", "site's depth under the top": 1.3}, {"part": "La vacancy", "site's depth under the top": 1.3}, {"part": "La adatom", "height over the top": 0.33, "straight beneath": "no atom", "neighbours": {"Al": "5 at 3.18", "La": "3 at 3.56"}}], "the parts' distances from each other": [5.75, 5.77, 5.77]}}, {"form": 4, "energy, eV": {"r²SCAN": 1.52, "PBEsol": 2.01, "RPBE": 1.36}, "in r²SCAN": {"parts": [{"part": "La vacancy", "site's depth under the top": 1.3}, {"part": "La vacancy", "site's depth under the top": 1.3}, {"part": "La on Al's site", "site's depth under the top": 0.7, "moment": 0.2}, {"part": "Al adatom", "height over the top": 1.0, "straight beneath": "no atom", "neighbours": {"Al": "1 at 2.64, 1 at 2.71", "La": "1 at 3.09, 1 at 3.22, 1 at 3.37"}, "moment": 0.16}], "the parts' distances from each other, from an antisite's lattice site": [5.75, 3.4, 5.27, 5.3, 7.93, 2.92], "other atoms far off any site, with that distance": [["La", 0.93]]}}], "hops, with energies likewise": [{"hop": 1, "from form": 4, "to form": 4, "moves": ["La goes 2.69 Å", "Al goes 2.47 Å, from off the sites to Al's site", "Al goes 2.47 Å, from Al's site to off the sites"], "saddle, eV": {"r²SCAN": 1.86, "PBEsol": 2.61, "RPBE": 1.74}, "r²SCAN Vineyard prefactor from form 1, THz": 21.0}, {"hop": 2, "from form": 2, "to form": 3, "moves": ["La goes 3.4 Å, from La's site to La's site", "La goes 3.3 Å, from La's site to off the sites"], "saddle, eV": {"r²SCAN": 1.91, "PBEsol": 2.1, "RPBE": 1.64}, "r²SCAN Vineyard prefactor from form 1, THz": 7.3}, {"hop": 3, "from form": 2, "to form": 4, "moves": ["La goes 3.09 Å, from La's site to off the sites", "Al goes 2.91 Å, from Al's site to off the sites"], "saddle, eV": {"r²SCAN": 1.93, "PBEsol": 2.36, "RPBE": 1.79}, "r²SCAN Vineyard prefactor from form 1, THz": 36.0}], "directions": {"along [-110]": {"the hops in one period of r²SCAN's route, each in some orientation and sense": [2, 2], "limiting hop": {"r²SCAN": 2, "PBEsol": 2, "RPBE": 2}, "migration barrier, eV": {"r²SCAN": 1.91, "PBEsol": 2.1, "RPBE": 1.64, "spread": "0.45 eV, or 24% of their mean size"}, "activation energy, with its formation, eV": {"r²SCAN": 2.91, "PBEsol": 2.94, "RPBE": 2.6, "spread": "0.34 eV, or 12% of their mean size"}, "rates": {"r²SCAN unstable mode, i THz": 1.3, "r²SCAN Vineyard prefactor from form 1, in the fixed cell, THz": 7.3, "log10 of the passages over one such saddle each way, per second, over the number of defects in the lowest form": {"100 °C": {"r²SCAN": -12.9, "PBEsol": -15.5, "RPBE": -9.4, "spread": 6.1}, "300 °C": {"r²SCAN": -3.9, "PBEsol": -5.6, "RPBE": -1.6, "spread": 4.0}, "400 °C": {"r²SCAN": -1.4, "PBEsol": -2.8, "RPBE": 0.5, "spread": 3.3}}}, "log10 of the defect's own diffusion coefficient at 300 °C, in cm²/s": {"r²SCAN": -18.4, "PBEsol": -20.4, "RPBE": -16.6}, "log10 of δD, in cm³/s": {"100 °C": {"r²SCAN": -48.8, "PBEsol": -50.3, "RPBE": -45.1, "spread": 5.2}, "300 °C": {"r²SCAN": -35.0, "PBEsol": -36.4, "RPBE": -32.7, "spread": 3.7}, "400 °C": {"r²SCAN": -31.1, "PBEsol": -32.6, "RPBE": -29.3, "spread": 3.3}}, "limiting saddle, in r²SCAN": {"moving atoms": [{"element": "La", "off the straight line": 0.19, "neighbours": {"Al": "1 at 3.05, 2 at 3.12, 1 at 3.26, 1 at 3.84"}, "Bader charge": 1.21}, {"element": "La", "off the straight line": 0.03, "neighbours": {"Al": "1 at 3.12, 1 at 3.13, 2 at 3.16, 1 at 3.26", "La": "1 at 3.64, 1 at 3.67"}, "Bader charge": 0.85}], "structure": {"elements, in order": "Al33La12Al36La20", "positions": [[1.438, 22.1022, 6.5], [-4.3138, 9.5666, 6.5], [2.8759, 15.8344, 6.5], [0.0, 19.793, 7.4331], [-1.4379, 17.4838, 8.3661], [1.438, 17.4838, 8.3661], [-5.7517, 11.216, 8.3661], [2.8759, 15.1747, 9.2992], [1.438, 12.8655, 10.2322], [-1.4379, 12.8655, 10.2322], [0.0, 19.1333, 10.2322], [4.3138, 9.5666, 6.5], [-1.438, 22.1022, 6.5], [-2.8759, 15.8344, 6.5], [2.8759, 7.2574, 7.4331], [1.4379, 4.9482, 8.3661], [-4.3138, 17.4838, 8.3661], [5.7517, 11.216, 8.3661], [-2.8759, 15.1747, 9.2992], [-4.3138, 12.8655, 10.2322], [-7.1897, 12.8655, 10.2322], [2.8759, 6.5977, 10.2322], [-1.4379, 9.5666, 6.5], [1.4379, 9.5666, 6.5], [0.0, 3.2988, 6.5], [-2.8759, 7.2574, 7.4331], [4.3138, 17.4838, 8.3661], [-1.4379, 4.9482, 8.3661], [0.0, 11.216, 8.3661], [0.0, 2.6391, 9.2992], [7.1897, 12.8655, 10.2322], [4.3138, 12.8655, 10.2322], [-2.8759, 6.5977, 10.2322], [-2.8759, 12.5356, 7.1998], [0.0, 14.5149, 7.6663], [2.8759, 20.4528, 9.0659], [0.0, 22.4321, 9.5324], [0.0, 0.0, 7.1998], [-5.7517, 14.5149, 7.6663], [-2.8759, 20.4528, 9.0659], [2.8759, 9.8965, 9.5324], [2.8759, 12.5356, 7.1998], [5.7517, 14.5149, 7.6663], [0.0, 7.9172, 9.0659], [-2.8759, 9.8965, 9.5324], [-5.741, 10.5484, 11.1848], [1.4558, 20.774, 12.1432], [-4.3251, 8.2604, 12.1852], [2.8573, 14.5361, 12.0621], [0.0409, 18.5295, 12.9945], [-1.4329, 16.1085, 13.9191], [1.437, 16.217, 13.892], [-5.7219, 9.9813, 13.9915], [2.92, 13.8645, 14.8377], [-4.3725, 11.6601, 15.7585], [-7.2317, 11.712, 15.7137], [-0.1472, 17.7763, 15.5936], [5.763, 10.6079, 11.1257], [4.3238, 8.2992, 12.0401], [-1.476, 20.8221, 12.1853], [-2.8746, 14.5462, 12.087], [2.8062, 5.9658, 13.0256], [1.4048, 3.6748, 13.9221], [-4.3458, 16.1413, 13.9469], [5.811, 10.2399, 13.7974], [-2.8786, 13.9172, 15.0121], [7.177, 11.7683, 15.6855], [4.3776, 11.6839, 15.6884], [2.8966, 5.2049, 15.6937], [-0.001, 10.5439, 11.1959], [-1.4272, 8.2598, 12.194], [1.4328, 8.2444, 12.2039], [0.0176, 2.0108, 12.0509], [-2.8845, 6.0165, 13.0814], [4.2765, 16.2602, 13.9979], [-1.4446, 3.7288, 13.9765], [-0.0047, 9.9591, 14.0211], [-0.0317, 1.3763, 14.8249], [1.4878, 11.6811, 15.7234], [-1.3757, 11.6525, 15.7697], [-2.9062, 5.3423, 15.7164], [-0.0115, 15.8191, 10.9012], [2.8897, 17.8656, 11.4198], [0.0466, 23.6612, 12.8372], [0.0351, 13.2438, 13.1916], [2.7266, 19.1623, 14.8431], [0.0966, 14.6484, 16.417], [-5.733, 15.8345, 10.9138], [-2.889, 17.9456, 11.648], [2.8688, 11.1239, 12.8203], [-5.7807, 13.2687, 13.1755], [-2.8868, 16.7281, 16.6561], [4.3864, 7.8899, 15.1274], [-5.8801, 14.6192, 16.4416], [5.7482, 15.8294, 10.9221], [-0.011, 5.3357, 11.4187], [-2.8712, 11.256, 12.7933], [5.7544, 13.4037, 13.1416], [0.0878, 6.577, 14.8518], [-2.8838, 8.6953, 15.1468], [5.7516, 14.7057, 16.4621]]}}}, "across [-110]": "The search found no route that advances without end."}, "for reference, copper's vacancy on (111), calculated alike": {"migration barrier, eV": {"r²SCAN": 0.74, "PBEsol": 0.75, "RPBE": 0.63}, "activation energy, with its formation, eV": {"r²SCAN": 1.61, "PBEsol": 1.68, "RPBE": 1.35}}, "doubts": ["Some of these results are doubtful; see the notes after them."], "notes_on_the_results": {"doubts": ["In r²SCAN the Al adatom on (331) forms for under 0.15 eV, so in equilibrium this face wouldn't stay as it was cut."]}, "run_times": ["r²SCAN relaxation of the crystal, and its stresses in each functional, in the DFT code (6 atoms): 45 s on 16 vCPUs (AMD EPYC).", "r²SCAN relaxation of the clean face in the DFT code (34 atoms): 32 s on 16 vCPUs (Intel Xeon).", "r²SCAN relaxation, 6 runs (101 to 102 atoms): 45 to 179 s each on 16 vCPUs (Intel Xeon).", "r²SCAN single point, with a search for lower electronic states, in the DFT code, in which at least one calculation stopped for want of memory (102 atoms): 882 s on 16 vCPUs (Intel Xeon).", "r²SCAN single point, with a search for lower electronic states, in the DFT code, 8 runs (101 to 102 atoms): 35 to 64 s each on one H100.", "PBEsol single point, with a search for lower electronic states, in the DFT code, 8 runs (101 to 102 atoms): 15 to 18 s each on one H100.", "RPBE single point, with a search for lower electronic states, in the DFT code, 8 runs (101 to 102 atoms): 16 to 26 s each on one H100.", "r²SCAN vibrations in the DFT code (102 atoms): 106 s on one H100.", "search for forms and paths on a learned potential (101 atoms): 1,688 s on 16 vCPUs (Intel Xeon).", "r²SCAN single points on proposed structures in the DFT code, 3 runs (101 atoms): 86 to 263 s each on 16 vCPUs (AMD EPYC, Intel Xeon).", "r²SCAN climbing-image elastic band in the DFT code, 5 runs (101 atoms): 712 to 1,482 s each on 16 vCPUs (AMD EPYC, Intel Xeon).", "r²SCAN relaxation (101 atoms): 13 s on one H100.", "r²SCAN climbing-image elastic band in the DFT code (101 atoms): 30 s on one H100.", "r²SCAN vibrations, for some of the atoms, in the DFT code, 11 runs (101 atoms): 88 to 123 s each on one H100."]}